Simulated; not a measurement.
{"formula": "MoSi2", "space_group": "P6_222", "property": "a dopant's or impurity's charge states, levels and formation energy", "of": {"defect": "interstitial Mg"}, "series": ["Guests between the atoms in MoSi2 (P6_222)", "Mg between the atoms in different crystals"], "results": {"r²SCAN": {"method": {"name": "r²SCAN supercell at one k-point, searched from several starting structures in PBEsol, with more supplied afterwards, corrected for its size, and set against HSE06's band edges, with the energies of the states that are stable or nearly so from a larger supercell of 162 atoms at four k-points", "program": "VASP 6.6.1 for the supercells and the alignment of the band edges, and our DFT code for the host's permittivities, gap in HSE06 and competing phases, with our own scripts for the search, the relaxations and the size correction", "known_error": "As it's run here, against 10 measured levels of interstitials (all in Si or Ge), this method was 0.08 eV off on average, or 7% of the gap (18% at worst), where guessing mid-gap is 27% off. Any that it didn't find in the gap (2) count as at its edge. That passed our mark. For impurities of all sorts it missed our pass mark in Ge, since it lacked over a fifth of the levels and it often mistook the change from one guest to another: 29 levels were 24% of the gap off on average, and mostly too high. The tests of the method as it's run here weren't blind: the calculation, and our rules for which values count, were refined after results on those cases had been seen, though nothing was fitted to them. Formation energies were checked only for 8 interstitial 3d metals in Si, and were 0.43 eV (16%) from measured ones on average, and mostly too low.", "formation_energies": "They are VASP's, all raised by 0.02 eV, which is our DFT code's difference from it on single points at a charge of +1, each with its own elements. That is because VASP's PAW files here are lighter."}, "values": {"host_band_gap_in_HSE06_eV": 0.54, "stable_charges": [2, 1, 0], "further_charges_may_be_stable": true, "transition_levels": [{"charges": "+2/+1", "above_valence_band_eV": 0.22, "below_conduction_band_eV": 0.31}, {"charges": "+1/0", "above_valence_band_eV": 0.28, "below_conduction_band_eV": 0.26}], "formation_energy_with_fermi_level_at_valence_band_top_eV": {"+2": 6.61, "+1": 6.84, "0": 7.12}, "formation_energy_with_fermi_level_in_mid_gap_eV": 7.1, "growth_for_these_energies": {"favours_the_defect": "most", "chemical_potentials_from_elements_at_0_K_eV": {"Mg": -0.06}, "in_equilibrium_with": ["solid Mg₂Si from the Materials Project", "solid Mo₅Si₃ from the Materials Project"]}, "unpaired_electrons": {"+2": 0, "+1": 1, "0": 0}, "capture_of_a_carrier": {"check_of_the_relaxation_energy": {"method": "r²SCAN in VASP, on its own structures, corrected for each cell's size", "in_the_first_supercell_at_one_k_point_eV": 0.08, "in_162_atoms_with_four_k_points_eV": 0.08}, "charge_before": 0, "captures": "hole", "zero_phonon_line_eV": 0.28, "relaxation_energy_eV": 0.08, "mean_phonon_energy_meV": null, "huang_rhys_factor": null, "classical_barrier_to_nonradiative_capture_eV": null, "emission_peak_if_radiative_eV": 0.2, "emission_width_at_300_K_eV": 0.15}}, "bader_charges": {"method": "Bader's partition of r²SCAN's density in our DFT code, on VASP's structures and spins, in units of e. They are usually much smaller than formal charges.", "doubt": "For this defect, or for many in silicon, our DFT code warned of the partition, or left some electrons in basins without a nucleus. So all these charges may be far off.", "by_the_cell's_charge": {"+2": {"guest": 1.59, "nearest_neighbours": [{"element": "Mo", "count": 5, "mean_charge": 0.04, "in_the_perfect_crystal": 0.18}, {"element": "Si", "count": 7, "mean_charge": -0.15, "in_the_perfect_crystal": -0.09}]}, "+1": {"guest": 1.59, "nearest_neighbours": [{"element": "Mo", "count": 5, "mean_charge": 0.03, "in_the_perfect_crystal": 0.18}, {"element": "Si", "count": 7, "mean_charge": -0.17, "in_the_perfect_crystal": -0.09}]}, "0": {"guest": 1.58, "nearest_neighbours": [{"element": "Mo", "count": 5, "mean_charge": 0.02, "in_the_perfect_crystal": 0.18}, {"element": "Si", "count": 7, "mean_charge": -0.19, "in_the_perfect_crystal": -0.09}]}}}, "second_code": {"method": "Our DFT code repeated the stable states in r²SCAN as single points on VASP's structures and spins, with its own PAW files and its own energies of the elements. It then searched each for a lower electronic state, with the spin free and the atoms held. The structures, the band edges, any change in a larger supercell and any hydrogen-like estimate are taken from the first calculation, so those aren't checked.", "levels_above_valence_band": {"(+2/+1)": {"VASP_eV": 0.22, "dft_eV": 0.23, "difference_as_percent_of_the_gap": 0.4}, "(+1/0)": {"VASP_eV": 0.28, "dft_eV": 0.28, "difference_as_percent_of_the_gap": -0.6}}, "formation_energy_from_the_elements_in_mid_gap": {"VASP_eV": 7.02, "dft_eV": 7.04, "difference_as_percent": 0.3}, "search_by_charge": {"+2": "It found no state more than 0.05 eV lower.", "+1": "It found no state more than 0.05 eV lower.", "0": "It found no state more than 0.05 eV lower."}}}, "HSE06": {"method": {"name": "HSE06 supercell at one k-point, with the atoms relaxed from where r²SCAN left them after a search in PBEsol, and from the structures that were supplied afterwards, and corrected for its size, with r²SCAN's changes of energy in a larger supercell of 162 atoms at four k-points", "program": "Our DFT code, after the semilocal runs in VASP 6.6.1, with our own scripts for the search, the relaxations and the size correction", "known_error": "As it's run here, against 9 measured levels of interstitials (all in Si or Ge), this method was 0.13 eV off on average, or 12% of the gap (28% at worst), where guessing mid-gap is 26% off. Any that it didn't find in the gap (2) count as at its edge. That missed our pass mark, since it lacked over a fifth of the levels. It gave no value for 1 more. For impurities of all sorts it missed our pass mark in Ge, since it lacked over a fifth of the levels and it often mistook the change from one guest to another: 30 levels were 24% of the gap off on average, and mostly too high. The tests of the method as it's run here weren't blind: the calculation, and our rules for which values count, were refined after results on those cases had been seen, though nothing was fitted to them."}, "values": {"host_band_gap_eV": 0.54, "stable_charges": null, "transition_levels": [{"charges": "+2/+1", "above_valence_band_eV": 0.22, "below_conduction_band_eV": 0.31}, {"charges": "+1/0", "above_valence_band_eV": null, "below_conduction_band_eV": null}]}}, "DD-RSH-CAM": {"method": {"name": "DD-RSH-CAM supercell at one k-point, with the atoms relaxed from where r²SCAN left them after a search in PBEsol, and from the structures that were supplied afterwards, and corrected for its size, with r²SCAN's changes of energy in a larger supercell of 162 atoms at four k-points", "program": "Our DFT code, after the semilocal runs in VASP 6.6.1, with our own scripts for the search, the relaxations and the size correction", "known_error": "As it's run here, against 9 measured levels of interstitials (all in Si or Ge), this method was 0.23 eV off on average, or 20% of the gap (54% at worst), and mostly too high, where guessing mid-gap is 26% off. Any that it didn't find in the gap (2) count as at its edge. That missed our pass mark, since it lacked over a fifth of the levels. It gave no value for 1 more. For impurities of all sorts it missed our pass mark in Ge, since it lacked over a fifth of the levels and it often mistook the change from one guest to another: 30 levels were 23% of the gap off on average, and mostly too high. The tests of the method as it's run here weren't blind: the calculation, and our rules for which values count, were refined after results on those cases had been seen, though nothing was fitted to them."}, "values": {"host_band_gap_eV": 0.36, "stable_charges": [2, 1, 0], "further_charges_may_be_stable": true, "transition_levels": [{"charges": "+2/+1", "above_valence_band_eV": 0.12, "below_conduction_band_eV": 0.24}, {"charges": "+1/0", "above_valence_band_eV": 0.18, "below_conduction_band_eV": 0.18}], "capture_of_a_carrier": {"check_of_the_relaxation_energy": {"method": "r²SCAN in VASP, on its own structures, corrected for each cell's size", "in_the_first_supercell_at_one_k_point_eV": 0.08, "in_162_atoms_with_four_k_points_eV": 0.08}, "charge_before": 0, "captures": "hole", "zero_phonon_line_eV": 0.18, "relaxation_energy_eV": 0.33, "mean_phonon_energy_meV": null, "huang_rhys_factor": null, "classical_barrier_to_nonradiative_capture_eV": null, "emission_peak_if_radiative_eV": null, "emission_width_at_300_K_eV": null}}}}, "agreement": "The functionals r²SCAN and DD-RSH-CAM agree that this defect can turn positive (a donor level), and that it is stable at a charge of +2, +1 and 0. A level counts here however deep it is, and needn't dope the crystal. Further charges may be stable in each. The defect has no settled list of charges in HSE06. Of the levels that can be compared, (+2/+1) differs most: r²SCAN, HSE06 and DD-RSH-CAM put it 41%, 41% and 33% of the way up their gaps, and differ by 8% of the gap. Levels that aren't settled in HSE06 are left out of this comparison, and may differ more. These results aren't independent: they share the structures that were supplied, the hybrids otherwise start from r²SCAN's structures and spins, or from each other's, and try no other charge, and r²SCAN takes HSE06's band edges.", "formation_energy_from_the_elements_in_mid_gap": {"about": "The guest comes from its element at 0 K, and any atom that it replaces returns to its own, so no compound limits their chemical potentials. The Fermi level is in the middle of HSE06's gap, and each method has its own lowest charge there. The elements have r²SCAN's structures and magnetic orders in each method, but for weak moments and moves worth under 0.05 eV, and any change that r²SCAN found in a larger supercell is added in each, unless the notes on HSE06 say otherwise. Unless it's noted otherwise, the r²SCAN and rev-vdW-DF2 values are VASP's, shifted by our DFT code's difference from it on single points in r²SCAN. The HSE06 value comes from the same code and supercells as its levels, with no dispersion forces. The rev-vdW-DF2 value comes from single points in VASP on r²SCAN's structures and spins, at each charge within 0.5 eV of the lowest in r²SCAN. HSE06's and rev-vdW-DF2's formation energies haven't been checked against measurements. The charge in mid-gap is +1 in r²SCAN, 0 in rev-vdW-DF2.", "r²SCAN": {"program": "VASP, shifted towards our DFT code", "charge": 1, "energy_eV": 7.04}, "HSE06": {"no_value": "It isn't settled in this method."}, "rev-vdW-DF2": {"program": "VASP, shifted towards our DFT code", "charge": 0, "energy_eV": 7.19}, "agreement": {"on_the_sign": "they agree", "spread_eV": 0.15, "spread_as_percent_of_the_mean_size": 2}}, "explaining_quantities": {"about": "These are for the first supercell, and the charges that came out stable, except those whose energy is only an estimate. Each functional relaxes from the last one's structure, and stops once it's predicted to gain under 8 meV more (16 in r²SCAN, after its first step), so distances may be a few hundredths of an Å off its own minimum, or still the last one's. One k-point can split bonds that should be equal, by as much as 6% for a soft centre in a narrow gap, and so a splitting of that size doesn't show a real distortion. A guest's move off its site may be false too. Orbitals are Kohn–Sham ones at the supercell's one k-point, which misses the band edges, and count from that functional's own valence-band top with no correction for the cell's charge, so they aren't transition levels. The nearest atoms needn't all be bonded.", "host_band_edges_on_r²SCAN's_structure_with_the_mean_potentials_aligned": {"r²SCAN": {"valence_band_top_eV": 0.0, "conduction_band_bottom_eV": 0.16}, "HSE06": {"valence_band_top_eV": -0.21, "conduction_band_bottom_eV": 0.32}}, "host_static_permittivity_in_r²SCAN_principal_values": [47.0, 55.0, 55.0], "r²SCAN": {"moments_and_shares": "within VASP's atomic spheres", "by_charge": {"+2": {"nearest_atoms_Å": {"Si": [2.54, 2.61, 2.63, 2.67, 2.68, 2.7, 3.04], "Mo": [2.64, 2.68, 2.7, 2.72, 2.77]}, "largest_move_of_a_host_atom_Å": 2.62, "the_cell's_moment_μB": 0, "highest_filled_orbital": {"eV": -0.38, "percent_on_the_guest": 0}, "lowest_empty_orbital": {"eV": 0.18, "percent_on_the_guest": 0}}, "+1": {"nearest_atoms_Å": {"Si": [2.54, 2.61, 2.63, 2.67, 2.68, 2.71, 3.03], "Mo": [2.64, 2.69, 2.7, 2.72, 2.76]}, "largest_move_of_a_host_atom_Å": 2.62, "the_cell's_moment_μB": 1, "moment_on_the_guest_μB": 0.0, "highest_filled_orbital": {"eV": 0.03, "percent_on_the_guest": 0}, "lowest_empty_orbital": {"eV": 0.18, "percent_on_the_guest": 0}}, "0": {"nearest_atoms_Å": {"Si": [2.54, 2.6, 2.63, 2.67, 2.68, 2.71, 3.02], "Mo": [2.64, 2.69, 2.7, 2.71, 2.76]}, "largest_move_of_a_host_atom_Å": 2.61, "the_cell's_moment_μB": 0, "highest_filled_orbital": {"eV": 0.02, "percent_on_the_guest": 0}, "lowest_empty_orbital": {"eV": 0.39, "percent_on_the_guest": 0}}}}, "HSE06": {"moments_and_shares": "Hirshfeld's and Voronoi's, in our DFT code", "by_charge": {"+2": {"is_settled": false, "nearest_atoms_Å": {"Si": [2.54, 2.61, 2.63, 2.67, 2.68, 2.7, 3.04], "Mo": [2.64, 2.68, 2.7, 2.72, 2.77]}, "largest_move_of_a_host_atom_Å": 2.62, "the_cell's_moment_μB": 0, "highest_filled_orbital": {"eV": -0.41, "percent_on_the_guest": 0}, "lowest_empty_orbital": {"eV": 0.55, "percent_on_the_guest": 0}}, "+1": {"is_settled": false, "nearest_atoms_Å": {"Si": [2.54, 2.61, 2.63, 2.67, 2.68, 2.71, 3.03], "Mo": [2.64, 2.69, 2.7, 2.72, 2.77]}, "largest_move_of_a_host_atom_Å": 2.62, "the_cell's_moment_μB": 1, "moment_on_the_guest_μB": 0.0, "highest_filled_orbital": {"eV": 0.08, "percent_on_the_guest": 0}, "lowest_empty_orbital": {"eV": 0.52, "percent_on_the_guest": 0}}, "0": {"is_settled": false, "nearest_atoms_Å": {"Si": [2.31, 2.52, 2.58, 2.6], "Mo": [2.51, 2.55, 2.74, 2.86, 2.88]}, "largest_move_of_a_host_atom_Å": 2.02, "the_cell's_moment_μB": 0, "highest_filled_orbital": {"eV": 0.0, "percent_on_the_guest": 1}, "lowest_empty_orbital": {"eV": 0.74, "percent_on_the_guest": 1}}}}, "DD-RSH-CAM": {"moments_and_shares": "Hirshfeld's and Voronoi's, in our DFT code", "by_charge": {"+2": {"nearest_atoms_Å": {"Si": [2.54, 2.61, 2.63, 2.67, 2.68, 2.7, 3.04], "Mo": [2.64, 2.68, 2.7, 2.72, 2.77]}, "largest_move_of_a_host_atom_Å": 2.62, "the_cell's_moment_μB": 0, "highest_filled_orbital": {"eV": -0.4, "percent_on_the_guest": 0}, "lowest_empty_orbital": {"eV": 0.38, "percent_on_the_guest": 0}}, "+1": {"nearest_atoms_Å": {"Si": [2.54, 2.61, 2.63, 2.67, 2.68, 2.71, 3.03], "Mo": [2.64, 2.69, 2.7, 2.72, 2.77]}, "largest_move_of_a_host_atom_Å": 2.61, "the_cell's_moment_μB": 1, "moment_on_the_guest_μB": 0.0, "highest_filled_orbital": {"eV": 0.06, "percent_on_the_guest": 0}, "lowest_empty_orbital": {"eV": 0.35, "percent_on_the_guest": 0}}, "0": {"nearest_atoms_Å": {"Si": [2.31, 2.52, 2.58, 2.59], "Mo": [2.51, 2.54, 2.75, 2.85, 2.88]}, "largest_move_of_a_host_atom_Å": 2.02, "the_cell's_moment_μB": 0, "highest_filled_orbital": {"eV": -0.01, "percent_on_the_guest": 1}, "lowest_empty_orbital": {"eV": 0.56, "percent_on_the_guest": 1}}}}}, "structure": {"host": {"relaxed_in": "r²SCAN", "relaxed_by": "our DFT code", "cell": {"a": 4.584, "c": 6.577}, "sites": [["Mo", "3c", 0.5, 0, 0], ["Si", "6i", 0.1639, 0.3278, 0]], "starting_structure": "a calculated one from the Materials Project"}, "defect_in_r²SCAN": {"supercell_vectors_Å": [[0.0, -7.94, -6.577], [0.0, -7.94, 6.577], [-9.168, 0.0, -6.577]], "the_16_nearest_atoms_from_the_guest_by_charge_Å": {"+2": [["Si", 0.04, -1.33, -2.17], ["Si", -2.27, -1.28, 0.05], ["Si", -1.21, 0.62, 2.25], ["Mo", 0.05, 1.39, -2.24], ["Si", 0.92, 1.65, 1.88], ["Mo", 0.04, -2.68, 0.07], ["Si", 2.35, -1.29, 0.05], ["Mo", 1.22, -0.67, 2.31], ["Si", 0.0, 2.7, -0.07], ["Mo", -2.34, 1.38, 0.04], ["Mo", 2.4, 1.37, 0.01], ["Si", -2.18, 0.01, -2.12], ["Si", -1.11, -1.92, 2.21], ["Si", 2.31, 0.02, -2.13], ["Mo", -2.29, -2.62, -2.16], ["Si", -2.26, 2.69, -2.17]], "+1": [["Si", 0.04, -1.33, -2.17], ["Si", -2.27, -1.28, 0.05], ["Si", -1.22, 0.62, 2.24], ["Mo", 0.06, 1.39, -2.24], ["Si", 0.9, 1.64, 1.9], ["Si", 2.35, -1.29, 0.04], ["Mo", 0.04, -2.68, 0.07], ["Mo", 1.23, -0.68, 2.3], ["Si", 0.01, 2.71, -0.05], ["Mo", -2.34, 1.39, 0.04], ["Mo", 2.4, 1.37, 0.02], ["Si", -2.17, 0.01, -2.12], ["Si", -1.1, -1.92, 2.21], ["Si", 2.31, 0.02, -2.13], ["Mo", -2.29, -2.62, -2.16], ["Si", -2.25, 2.69, -2.16]], "0": [["Si", 0.06, -1.32, -2.17], ["Si", -2.26, -1.29, 0.05], ["Si", -1.23, 0.63, 2.24], ["Mo", 0.07, 1.4, -2.24], ["Si", 0.89, 1.64, 1.91], ["Si", 2.35, -1.29, 0.04], ["Mo", 0.03, -2.69, 0.05], ["Mo", 1.23, -0.69, 2.3], ["Mo", -2.33, 1.39, 0.04], ["Si", 0.02, 2.71, -0.04], ["Mo", 2.4, 1.37, 0.02], ["Si", -2.16, 0.02, -2.12], ["Si", -1.1, -1.92, 2.2], ["Si", 2.32, 0.03, -2.13], ["Mo", -2.28, -2.62, -2.16], ["Si", -2.24, 2.7, -2.16]]}}}, "notes": {"on all the methods": ["Charges from +2 to 0 were calculated, in a supercell of 72 atoms whose images lie 10.3 Å apart. There, at one mean-value k-point, away from Γ, VASP relaxed 53 defect structures with PBEsol, and then, with r²SCAN, the best at each charge that the defect held. A relaxation stops, often at its first step in the second functional, once it is predicted to gain under 4 meV more in the first or 8 meV in the second (16 after its first step), and that gain is counted. One that runs out of steps may have up to 50 meV left. The size correction (after Kumagai and Oba) uses a static permittivity of 47 to 55 by axis. That permittivity may not be converged. Of the structures in PBEsol, 36 began from random places, at charges of +2, +1 and 0, and three of these came to no usable end. Where PBEsol left other forms near the best there, the lowest few were relaxed in r²SCAN too. That stage, with its finds carried to nearby charges, lowered the first supercell's own state by 0.06 eV at +2, 0.08 eV at +1 and 0.06 eV at 0. After all that, three more structures were supplied, since earlier runs suggested a lower state or a further stable charge. At 0 there was one that this study's own search had found and set aside, since atoms that it pushes outwards end in the far half of the first supercell. At +2 and +1 there were two that we had relaxed in PBEsol from a form that this study's own search had set aside. Each was relaxed in r²SCAN in the first supercell and, if it was sound there, in the larger one, which decides. That lowered r²SCAN's own state by 0.19 eV at +2, 0.14 eV at +1 and 0.11 eV at 0. A form that had been set aside was also relaxed in PBEsol at any nearby charges that the defect held, and was supplied there only if it then seemed likely to win. At 0 one Si that has left its site ends 4.8 Å from the defect's centre in the first supercell. Such a form may be two defects that would part further in a crystal, and the size correction takes its charge as one point, so its energy is less sure than usual.", "No run was made at a negative charge, since the search stops where PBEsol shows no level of the defect's own for more electrons, so such a state isn't ruled out. That near the valence-band top, and at so high a charge, (+2/+1) may not lie in the gap at all, given the error of the correction for the cell's size.", "But for what was supplied, only its likeliest places and some random ones were calculated, so a lower one may have been missed.", "A guest that takes a host atom's site, and leaves that atom between the others, can count as this defect too, but the search often misses such forms. The values aren't compared with those of the two as separate defects, which may cost less.", "At a charge of +2, +1 and 0 it has in effect taken one Si's site in the first supercell, so the atom without a site is the host's.", "Only the nearest neighbours are listed, so longer bonds may be left out.", "Every value leaves out spin–orbit coupling, which in r²SCAN hardly changes the host's gap.", "The host was relaxed with its symmetry kept. On a coarser k-mesh that both codes took, VASP's gap with the supercell's PAW files differs from our DFT code's in HSE06 by +0.002 eV (+0.4%), and in DD-RSH-CAM by −0.005 eV (−1.4%).", "DD-RSH-CAM's share of exact exchange comes from the electronic permittivity in r²SCAN, and wasn't made self-consistent. Fitted to the screening in the random-phase approximation on r²SCAN's bands, its inverse range is 1.50 Å⁻¹.", "The search can still miss a lower structure. In 91 settled defects of a random sample, twelve further random starting structures at each charge that they held lowered the least energy at some Fermi level by over 0.1 eV in 11, in r²SCAN's first supercell. The median of those falls was 0.4 eV (17% of the gap), and the largest 1.9 eV. Counting unstable charges too, 27 of 424 states fell by over 0.1 eV. This record's values include no such further random structures.", "At a charge of +2, +1 and 0, the stage with random starts replaced the search's earlier state, for a gain of under 0.5 eV. That earlier state didn't go on to any larger supercell or hybrid, where it could be the lower. ", "To scale any error here, 0.1 eV is 19% of this crystal's gap in HSE06. The tests and other runs of ours that the methods' notes cite mostly used earlier builds of the programs."], "on r²SCAN": ["Aligned by the mean electrostatic potential, HSE06's valence-band top lies 0.21 eV below r²SCAN's, and its conduction-band bottom 0.16 eV above r²SCAN's, whose gap is 0.16 eV with the supercell's settings. Unless it is said below, a deep level stays put while those edges move, so its depth changes by that edge's shift.", "With r²SCAN, VASP also relaxed the states that are stable or nearly so in a larger supercell, of 162 atoms whose images lie 13.2 Å apart, and corrected them likewise. That changed their energies by +0.11 eV at +2, +0.09 eV at +1 and +0.08 eV at 0. In that cell they and the perfect crystal were last relaxed with four k-points in place of one, which by itself changed their energies by up to 0.02 eV. The results include those changes, while the structures and the relaxation that follows a capture are the first cell's. Any other charge takes the change of the nearest one that was repeated. Counting from the valence-band top, the first cell alone gave (+2/+1) at 0.25 eV; (+1/0) at 0.29 eV.", "At a charge of +2, it has 7 Si at 2.54 to 3.04 Å and 5 Mo at 2.64 to 2.77 Å, and one Si atom has moved 2.6 Å away from it. At a charge of +1, with one unpaired electron, it has 7 Si at 2.54 to 3.03 Å and 5 Mo at 2.64 to 2.76 Å, and one Si atom has moved 2.6 Å away from it. At a charge of 0, it has 7 Si at 2.54 to 3.02 Å and 5 Mo at 2.64 to 2.76 Å, and one Si atom has moved 2.6 Å away from it.", "From its element at 0 K, whatever else that would form, it costs 0.06 eV less.", "At a charge of 0 the defect can capture a hole from the valence-band top, which frees 0.28 eV. The atoms then move, by 0.8 amu^½ Å in mass-weighted distance, and give 0.08 eV to phonons, so the emission peaks at 0.20 eV. Of that relaxation, 0.03 eV is the correction for the cell's size, mostly for the ions' polarisation beyond it. The motion and its forces are only those within the cell. They relax too little within the cell for the phonons' energy to be told from noise, but by a classical estimate the band is 0.15 eV wide at half its height at 300 K. As it came, that energy is 35 meV, for a Huang–Rhys factor of 2.3, which is only for information. The two states' parabolas cross 0.13 eV up, which is the classical barrier to capture without light. Any error in HSE06's gap passes into these energies. With so little relaxation the barrier can't be told from noise either. In our tests of an earlier version of this method in GaN, emission peaks were 0.15 to 0.9 eV too low, or 4 to 26% of its gap.", "The charge +1 is stable by only 0.03 eV, which is within this method's error, so it may not be stable at all.", "The chemical potentials rest on energies at 0 K in r²SCAN, by our DFT code, of the elements, the host and any competing phases, each relaxed within its symmetry and searched for lower magnetic states in small cells. Those phases were picked from lists of known and predicted crystals by earlier calculations and learned potentials' estimates, so one may have been missed. Unmeasured cells that seem to be only the host with a little of the guest weren't counted."], "on HSE06": ["Our DFT code then relaxed the perfect cell and six of the defect's structures in HSE06, on the same lattice. The perfect cell's atoms hardly moved. The valence-band top and the gap of 0.54 eV are HSE06's by our DFT code for the crystal's own cell, whose atoms were relaxed likewise, but on a k-mesh and with its symmetry kept. That hardly changed the gap.", "At a charge of 0 the relaxation missed a lower structure, that of the next charge, so its levels aren't settled.", "At each structure's end our DFT code searched for a lower electronic state, with the net spin free. The atoms were held in that search, so it can miss a state that is lower only once they have moved. For the states that count it found none more than 0.03 eV lower.", "Last, this hybrid relaxed the defect straight from each supplied structure. At +2 and +1 that gave the state that counts, whose gain on relaxing is from there. At 0 that gave no clearly lower state that is counted.", "With r²SCAN, VASP also relaxed the states that are stable or nearly so in a larger supercell, of 162 atoms whose images lie 13.2 Å apart, and corrected them likewise. That changed their energies by +0.11 eV at +2, +0.09 eV at +1 and +0.08 eV at 0. In that cell they and the perfect crystal were last relaxed with four k-points in place of one, which by itself changed their energies by up to 0.02 eV. HSE06 wasn't run in that cell, and its energies at those charges are given the same changes. Any other charge takes the change of the nearest one that was repeated. But the hybrid's state takes −0.10 eV at 0 instead, which is r²SCAN's change for another of its structures or spins.", "As the Fermi level rises through the gap, the defect's charge seems to go from +2 to +1, then 0. (+2/+1) lies 0.22 eV above the valence-band top and 0.31 eV below the conduction-band bottom. (+1/0) isn't settled, and came out 0.26 eV above the valence-band top and 0.28 eV below the conduction-band bottom. No negative state was found to be stable in the gap.", "Counting from the valence-band top, the study from r²SCAN's energies, in the same gap, has (+2/+1) at 0.22 eV; (+1/0) at 0.28 eV.", "At a charge of +2, it has 7 Si at 2.54 to 3.04 Å and 5 Mo at 2.64 to 2.77 Å, and one Si atom has moved 2.6 Å away from it. At a charge of +1, with one unpaired electron and 45% of the atoms' spin on six Mo and one Si, it has 7 Si at 2.54 to 3.03 Å and 5 Mo at 2.64 to 2.77 Å, and one Si atom has moved 2.6 Å away from it. At a charge of 0, it has 4 Si at 2.31 to 2.60 Å and 3 Mo at 2.51 to 2.74 Å, and one Si atom has moved 2.0 Å away from it.", "The defect's own relaxation in HSE06 gained 0.01 eV at +2, 0.01 eV at +1 and 0.01 eV at 0.", "The following capture's numbers are only for information, and aren't settled, since its level isn't. At a charge of +1 the defect can capture an electron from the conduction-band bottom, which frees 0.28 eV. Its luminescence isn't settled, since with the atoms held the charge of 0 came out below its relaxed state, so these numbers are only for information. The relaxation is −0.12 eV within the cell, and −0.10 eV with the correction for its size, which would put the emission's peak at 0.37 eV."], "on DD-RSH-CAM": ["Our DFT code then relaxed the perfect cell and six of the defect's structures in DD-RSH-CAM, on the same lattice. The perfect cell's atoms hardly moved. The valence-band top and the gap of 0.36 eV are DD-RSH-CAM's by our DFT code for the crystal's own cell, whose atoms were relaxed likewise, but on a k-mesh and with its symmetry kept. That hardly changed the gap. DD-RSH-CAM's share of exact exchange falls from 100% at short range to 4% at long range, which is the inverse of the crystal's electronic permittivity, and is half way between at 0.3 Å. Where a band edge is made of d levels whose shell isn't full, DD-RSH-CAM's gap can be far too wide: by 1 to 3 eV in the monoxides from MnO to NiO (Liu et al., 2020, J. Phys.: Condens. Matter 32, 015502). In our tests it is 0.7 eV too wide in TiO₂, whose shell is empty, and in LiCoO₂, whose cobalt has no moment, it is 6.5 eV where HSE06 gives 4.2.", "At each structure's end our DFT code searched for a lower electronic state, with the net spin free. The atoms were held in that search, so it can miss a state that is lower only once they have moved. For the states that count it found none more than 0.03 eV lower.", "Last, this hybrid relaxed the defect straight from each supplied structure. At +2 and +1 that gave the state that counts, whose gain on relaxing is from there. At 0 that gave no clearly lower state that is counted.", "With r²SCAN, VASP also relaxed the states that are stable or nearly so in a larger supercell, of 162 atoms whose images lie 13.2 Å apart, and corrected them likewise. That changed their energies by +0.11 eV at +2, +0.09 eV at +1 and +0.08 eV at 0. In that cell they and the perfect crystal were last relaxed with four k-points in place of one, which by itself changed their energies by up to 0.02 eV. DD-RSH-CAM wasn't run in that cell, and its energies at those charges are given the same changes. Any other charge takes the change of the nearest one that was repeated. But the hybrid's state takes −0.10 eV at 0 instead, which is r²SCAN's change for another of its structures or spins.", "As the Fermi level rises through the gap, the defect's charge goes from +2 to +1, then 0. (+2/+1) lies 0.12 eV above the valence-band top and 0.24 eV below the conduction-band bottom. (+1/0) lies 0.18 eV above the valence-band top and 0.18 eV below the conduction-band bottom. No negative state was found to be stable in the gap.", "Counting from the valence-band top, the study from r²SCAN's energies, in HSE06's gap of 0.5 eV, has (+2/+1) at 0.22 eV; (+1/0) at 0.28 eV. That puts (+2/+1) 0.31 eV and (+1/0) 0.26 eV below HSE06's conduction-band bottom.", "At a charge of +2, it has 7 Si at 2.54 to 3.04 Å and 5 Mo at 2.64 to 2.77 Å, and one Si atom has moved 2.6 Å away from it. At a charge of +1, with one unpaired electron, it has 7 Si at 2.54 to 3.03 Å and 5 Mo at 2.64 to 2.77 Å, and one Si atom has moved 2.6 Å away from it. At a charge of 0, it has 4 Si at 2.31 to 2.59 Å and 3 Mo at 2.51 to 2.75 Å, and one Si atom has moved 2.0 Å away from it.", "The defect's own relaxation in DD-RSH-CAM gained 0.01 eV at +2, 0.01 eV at +1 and 0.01 eV at 0.", "At a charge of 0 the defect can capture a hole from the valence-band top, which frees 0.18 eV. The atoms then rearrange, by 19.2 amu^½ Å in mass-weighted distance, and give 0.33 eV to phonons, which is more than that, so it gives off no light. Of that relaxation, 0.04 eV is the correction for the cell's size, mostly for the ions' polarisation beyond it. The motion and its forces are only those within the cell. An atom moves by 1.5 Å or more, even to the nearest copy of the final structure. Any error in DD-RSH-CAM's gap passes into these energies. So this capture's relaxation may include a step from one well to another, which one pair of parabolas doesn't describe, and no phonon energy, Huang–Rhys factor, barrier or width is given. This hybrid's light, as it's calculated here, wasn't checked against measurement.", "The charge +1 is stable by only 0.03 eV, which is within this method's error, so it may not be stable at all."]}, "run_times": ["HSE06 single point, with a search for lower states, in our DFT code, 2 runs (72 to 73 atoms): 118 to 317 s each on 8 vCPUs (Intel Xeon).", "HSE06 relaxation, with a search for lower states, in our DFT code, 7 runs (72 to 73 atoms): 77 to 687 s each on 8 vCPUs (AMD EPYC, Intel Xeon).", "HSE06 band edges of the host in our DFT code, 2 runs (9 atoms): 5 to 23 s each on 16 vCPUs (AMD EPYC, Intel Xeon).", "HSE06 relaxation of the host's own cell in our DFT code (9 atoms): 14 s on 8 vCPUs (AMD EPYC).", "DD-RSH-CAM single point, with a search for lower states, in our DFT code, 2 runs (72 to 73 atoms): 237 to 282 s each on 8 vCPUs (AMD EPYC).", "DD-RSH-CAM relaxation, with a search for lower states, in our DFT code, 8 runs (72 to 73 atoms): 126 to 854 s each on 8 vCPUs (AMD EPYC, Intel Xeon).", "DD-RSH-CAM band edges of the host in our DFT code (9 atoms): 10 s on 16 vCPUs (AMD EPYC).", "DD-RSH-CAM relaxation of the host's own cell in our DFT code (9 atoms): 30 s on 8 vCPUs (Intel Xeon).", "DD-RSH-CAM band edges of the host in our DFT code (9 atoms): 13 s on 8 vCPUs (AMD EPYC).", "HSE06 single point of a reference in our DFT code (2 atoms): 17 s on 8 vCPUs (AMD EPYC).", "r²SCAN single point, with a search for lower states, in our DFT code, 4 runs (72 to 73 atoms): 30 to 91 s each on 8 vCPUs (AMD EPYC).", "r²SCAN single point of a reference in our DFT code (2 atoms): 3 s on 8 vCPUs (AMD EPYC)."]}